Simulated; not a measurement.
{"formula": "Ni5V2O8(OH)4", "space_group": "C2/m", "property": "relaxed structure and formation energy", "method": {"name": "r²SCAN+U (U = 2.4 eV on Ni and 1 eV on V)", "program": "dft", "known_error": "On oxides and halides with a U in our tests, it missed measured formation enthalpies by 0.03 eV per atom and volumes by 1% on average. Its competing phases and elements may have used any of our builds. Put on one zero, their energies agreed within 0.13 meV per atom in nine of ten, but about one magnetic run in fifty ended in another state."}, "notes": ["A learned potential took the relaxation's first steps, and DFT finished it. No distortion of lower symmetry was looked for, except any that an order of spins or orbitals brings, so the crystal may be unstable against one.", "The hull is built from a list of measured and predicted phases of these elements, in the same method. Most of those were relaxed by a learned potential and then loosely by DFT, which in a few left the potential's cell as it was.", "The energies of the metals with a U, and of O₂, F₂ and Cl₂, each have a shift that is fitted to measured formation enthalpies.", "A label such as Ni1 counts that element's sites, in the structure's order.", "The formation energy is relative to Ni's fitted energy, V's fitted energy, O₂'s fitted energy and H₂ molecules.", "Our list of phases has no other structure of this formula, so none was compared.", "In our tests on oxides of divalent Mn or Ni, the gap in r²SCAN with a U was mostly too narrow, by up to 1.8 eV.", "r²SCAN+U can choose the wrong magnetic order, or give one to a crystal that really has none."], "caution": "Some of these results are doubtful; see the notes after them.", "values": {"formation_energy_eV_per_atom": -1.607, "energy_above_hull_meV_per_atom": 0, "band_gap_eV": 2.63, "gap_is_direct": false, "least_direct_gap_eV": 2.8, "density_g_per_cm3": 4.52, "volume_Å3_per_atom": 9.44, "magnetic_order": "ferrimagnetic", "kind_of_order_is_decided_in_this_method": false, "net_moment_μB_per_formula_unit": 6.0, "dimensions_of_bonding": 3, "is_polar": false, "nearest_neighbours_Å": {"O–H": 0.97, "V–O": 1.71, "Ni–O": 1.98}, "neighbours": {"Ni1, Ni2 and Ni3": "6 O at 1.98 to 2.13 Å [NiO₆ octahedron, angles 80 to 100°]", "V": "4 O (2 at 1.71, 1 at 1.72 and 1 at 1.76 Å) [VO₄ tetrahedron]", "O1": "1 V at 1.76 Å and 3 Ni (2 at 2.12 and 1 at 2.13 Å)", "O2 and O4": "1 V at 1.71 to 1.72 Å and 2 Ni at 2.05 to 2.12 Å", "O3": "1 H at 0.97 Å and 3 Ni (1 at 1.98, 1 at 2.01 and 1 at 2.03 Å)", "H": "1 O at 0.97 Å, facing 1 O at 2.12 Å (O–H···O 147°)"}, "shortest_distances_of_other_pairs_Å": {"Ni–Ni": 2.82, "Ni–V": 3.4, "V–V": 3.52}, "lowest_mixture_of_other_formulas": [{"formula": "Ni3V2O8", "space_group": "Cmce", "share_of_atoms": 0.565, "formation_energy_eV_per_atom": -1.895, "structure_is_from": "the Materials Project"}, {"formula": "Ni(OH)2", "space_group": "P-3m1", "share_of_atoms": 0.435, "formation_energy_eV_per_atom": -1.164, "structure_is_from": "the Materials Project"}], "energy_above_that_mixture_meV_per_atom": -30}, "structure": {"cell": {"a": 9.446, "b": 9.017, "c": 5.155, "beta": 98.63}, "sites": [["Ni", "2a", 0, 0, 0], ["Ni", "4g", 0, 0.3434, 0], ["Ni", "4h", 0, 0.1764, 0.5], ["V", "4i", 0.3118, 0, 0.4437], ["O", "4i", 0.1233, 0, 0.3806], ["O", "4i", 0.376, 0, 0.1485], ["O", "8j", 0.1045, 0.1729, 0.8632], ["O", "8j", 0.1279, 0.3474, 0.3742], ["H", "8j", 0.2064, 0.169, 0.8592]], "relaxed_in": "r²SCAN+U (U = 2.4 eV on Ni and 1 eV on V)", "before_relaxation": {"source": "a guess, made by putting other elements into another crystal's structure, and relaxing or resizing it with learned potentials", "space_group": "C2/m", "cell": {"a": 9.428, "b": 8.956, "c": 5.122, "beta": 97.92}, "sites": [["Ni", "2a", 0, 0, 0], ["Ni", "4g", 0, 0.3437, 0], ["Ni", "4h", 0, 0.1759, 0.5], ["V", "4i", 0.3113, 0, 0.4492], ["O", "4i", 0.1216, 0, 0.3839], ["O", "4i", 0.3771, 0, 0.1502], ["O", "8j", 0.1049, 0.1728, 0.8622], ["O", "8j", 0.127, 0.3452, 0.3672], ["H", "8j", 0.2074, 0.1695, 0.8578]]}}, "notes_on_the_results": {"notes": ["Through its 6 O, Ni1 shares edges with 6 Ni, and corners with 2 V. Through its 6 O, Ni2 shares edges with 4 Ni, and corners with 4 V. Through its 6 O, Ni3 shares edges with 5 Ni, and corners with 4 V. Through its 4 O, V shares corners with 9 Ni.", "The relaxed crystal is itself among the listed phases, one built by analogy with a form of Mn₅V₂O₁₂H₄.", "The magnetic order is undecided, since the lowest states are too close to rank with confidence.", "Occupations of the d shells' natural orbitals, out of 1 for each spin, with U = 2.4 eV on Ni and 1 eV on V: Ni1, majority 1.00 × 4, 0.99 and minority 1.00 × 3, 0.15, 0.12; Ni2, majority 1.00 × 3, 0.99 × 2 and minority 0.99 × 3, 0.15, 0.13; Ni3, majority 1.00 × 3, 0.99 × 2 and minority 1.00 × 2, 0.99, 0.16, 0.12; V, majority 0.36, 0.35, 0.34, 0.31, 0.29 and minority 0.34 × 2, 0.33, 0.28, 0.27.", "The band gap runs from the top of the valence bands at a point near k = (0.75, 0, 0.08) in the majority spin to the bottom of the conduction bands at the zone-boundary point k = (0, 0, 0.5) in the other. The least direct gap within one spin lies at a point near k = (0.75, 0, 0.25). Here k is in the reciprocal axes of the conventional cell."]}, "run_times": {"relaxation_and_ground_state": ["The learned potential PET-OMat, first guess at the structure, which DFT may not use (23 atoms): 9 s on 4 vCPUs (AMD EPYC).", "r²SCAN+U single point, 15 runs (23 atoms): from 9 s (30 k-points, light settings) to 40 s (30 k-points, spin-polarised, light settings) on 4 vCPUs (Intel Xeon), summing to 5.4 min.", "r²SCAN+U single point, 24 runs (spin-polarised): from 11 s (46 atoms, 16 k-points, light settings) to 69 s (46 atoms, 96 k-points) on 16 vCPUs (Intel Xeon), summing to 8.6 min.", "r²SCAN+U relaxation (23 atoms, 48 k-points, spin-polarised, 6 steps): 19 s on 16 vCPUs (Intel Xeon).", "r²SCAN+U single point with band energies, 2 runs (23 atoms, 192 k-points, spin-polarised): 41 s (bands at 80 k-points) and 46 s (bands at 22 k-points) on 16 vCPUs (Intel Xeon).", "Together these used 3.1 vCPU-hours."]}}